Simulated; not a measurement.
{"formula": "Cu3(AsO4)2", "space_group": "P2_1/c", "property": "surface energy and band edges", "of": {"face": "(0 1 1)", "terminations": ["half a plane of Cu2O2, with Cu at 0.42 Å beneath it as cut", "half a plane of Cu2O2, with Cu at 0.42 Å beneath it as cut"]}, "method": {"name": "r²SCAN on a slab", "program": "dft"}, "notes": ["The cut leaves half of one plane on each side, and a face that ends in a whole plane can have very different values.", "The slab's two sides end in the same planes, but their atoms may lie differently, so its energy and stress are their means, and any pair of numbers has one for each.", "The slab is bare and stoichiometric. A learned potential (PET-OMat) chose its cut and starting positions, from which r²SCAN relaxed it, with its middle held.", "The remaining notes are on the crystal's structure and ground state.", "r²SCAN can choose the wrong magnetic order, or give one to a crystal that really has none."], "caution": "Some of these results are doubtful; see the notes after them.", "values": {"mean_surface_energy_J_per_m2": null, "ionisation_energy_eV": null, "electron_affinity_eV": null}, "structure": {"cell": {"a": 5.416, "b": 11.589, "c": 5.092, "beta": 111.84}, "sites": [["Cu", "2a", 0, 0, 0], ["Cu", "4e", 0.3559, 0.1639, 0.7488], ["As", "4e", 0.2352, 0.6147, 0.1088], ["O", "4e", 0.0417, 0.1845, 0.4079], ["O", "4e", 0.2306, 0.0106, 0.7913], ["O", "4e", 0.2792, 0.5823, 0.805], ["O", "4e", 0.493, 0.1881, 0.1709]], "relaxed_in": "r²SCAN", "starting_structure": "a measured one from the Crystallography Open Database", "slab": {"atoms": 130, "thickness_A": 21.9, "surface_cell": {"a": 5.42, "b": 12.66, "gamma": 81.4}}}, "ground_state": {"method": "r²SCAN", "program": "dft", "energy_above_hull_meV_per_atom": 0, "magnetic_order": "antiferromagnetic"}, "notes_on_the_results": {"notes": ["More than 3.5 Å below the face, neighbouring atoms move 0.6 Å against each other as the slab relaxes, so it may no longer be a piece of this crystal. So its figures are unreliable, and none is given as a value.", "The cut breaks 14.8 Cu–O (1.92 to 2.02 Å) bonds per nm², besides 3.0 Cu–O (2.77 Å) contacts, for the two new faces together.", "The remaining notes are on the crystal's structure and ground state.", "Without a U, the gap in r²SCAN of a compound with moments on an open d shell can be several times too narrow."], "on_the_method": {"known_error": "None applies, since it gives no value."}}, "run_times": {"this_property": ["The learned potential PET-OMat, first guess at the structure, which DFT may not use (26 atoms): 13 s on 4 vCPUs (Intel Xeon).", "The learned potential PET-OMat, screening and relaxations of candidate slabs, 5 runs: from 2.9 min (at most 96 atoms, 1 face) to 5.7 min (at most 96 atoms, 10 faces) on 16 vCPUs, summing to 20 min.", "r²SCAN relaxation in a fixed cell (26 atoms, 12 k-points, spin-polarised, cell with vacuum, 5 steps): 33 s on 16 vCPUs (AMD EPYC).", "r²SCAN single point, 2 runs (26 atoms, spin-polarised): 90 s (108 k-points) and 1.8 min (36 k-points, cell with vacuum) on 4 vCPUs.", "r²SCAN single point, 2 runs (26 atoms, spin-polarised): 2.1 min (750 k-points) and 4.0 min (700 k-points) on 16 vCPUs (AMD EPYC).", "r²SCAN relaxation in a fixed cell, 6 runs (spin-polarised, cell with vacuum): from 1.7 min (78 atoms, 6 k-points, 7 steps) to 39 min (130 atoms, 21 k-points, 13 steps) on 16 vCPUs, summing to 52 min.", "r²SCAN single point, 13 runs (spin-polarised): from 11 s (26 atoms, 48 k-points) to 45 min (130 atoms, 50 k-points, cell with vacuum) on 16 vCPUs, summing to 1.8 h.", "r²SCAN single point (130 atoms, 50 k-points, spin-polarised, cell with vacuum): 13 min on 32 vCPUs (Intel Xeon).", "r²SCAN single point with band energies, 3 runs (spin-polarised): from 10 s (26 atoms, 24 k-points, bands at 1 k-point) to 5.2 min (52 atoms, 36 k-points, bands at 38 k-points, cell with vacuum) on 16 vCPUs, summing to 9.7 min.", "r²SCAN single point with band energies (130 atoms, 50 k-points, bands at 22 k-points, spin-polarised, cell with vacuum): 20 min on 32 vCPUs (Intel Xeon).", "HSE06 single point with band energies (26 atoms, 24 k-points, bands at 4 k-points, spin-polarised): 88 s on 16 vCPUs (Intel Xeon).", "HSE06 single point, 2 runs (spin-polarised, cell with vacuum): 1.9 min (26 atoms, 12 k-points) and 15 min (78 atoms, 8 k-points) on 16 vCPUs.", "Together these used 75 vCPU-hours.", "These runs were for 4 cuts of its faces together."]}}